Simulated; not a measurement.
{"title": "A matched pair for the selective deposition of Mo: Mo(NMe₂)₄, with no inhibitor, on Co(0001) and on SiO₂", "precursor": "Mo(NMe₂)₄ [tetrakis(dimethylamido)molybdenum]", "co-reactant": "H₂ [hydrogen]", "series": ["Selective deposition: Mo(NMe₂)₄ [tetrakis(dimethylamido)molybdenum], with no inhibitor, on two surfaces. The first is each member in turn, and the second is amorphous SiO₂ with 4.1 OH per nm²", "Selective deposition: each precursor, with no inhibitor, on two surfaces. The first is bare Co(0001), and the second is amorphous SiO₂ with 4.1 OH per nm²"], "method": "Plane-wave PAW DFT, on periodic slabs. Learned potentials quenched any glass and proposed the poses and paths, and r²SCAN+rVV10 refined the lowest, so it gives the structures, bond lengths and charges. The other functionals' energies are single points on those structures, with hybrids only where the slab has a gap. A lower pose or path may exist, and only a few sorts of first reaction were searched.", "known_errors": "Such calculations failed our test of whether they predict a measured selectivity. A kinetic rule, which we fixed beforehand, turned their energies into a call of growth on one surface, on the other, or with no selectivity. It was right for 22 of 50 published cases (44%), where always saying “no selectivity” is right for 25. Of the 25 selective cases it got 6 and had 3 backwards, and it called 9 of the other 25 selective. Where all the functionals agreed it was right for 19 of 38. On 24 further cases it got 11, as does that same guess. This tests the slabs, the energies and that rule together, and says nothing of any one energy's accuracy. The simpler comparisons of rates that are given here weren't tested themselves, and neither they nor the methods' agreement should be read as a forecast of whether or where a film grows. Each surface is one small, ideal patch, which is taken to stay as it is. A rate is that of the most reactive site that was found, however scarce, so a face with few such sites can seem as reactive as one with many. Steps, grain boundaries, dirt, later reactions, the precursor's decomposition in the gas and the growth of nuclei are left out, so a ratio of first steps' rates isn't a film's selectivity. This method's transition states missed our check against measurements: r²SCAN+rVV10 put 18 of 19, mostly of small molecules on silicon and metals, lower against the gas than experiments do, and was off by 0.38 eV on average (76% of their mean size, or 3.7 decades in a rate at 250 °C), and rev-vdW-DF2 by 0.30 eV (59%). A second check judged r²SCAN+rVV10's mean errors by pass marks that we fixed beforehand. Its measurements are mostly of small molecules, and its desorptions mostly of weakly bound ones, near 200 K. The 55 free-energy barriers to desorption from metals were 22% off, mostly too high, which passes, but is no better than guessing one value for all (rev-vdW-DF2 was 30% off, mostly too low, and misses). Without Au and Ag r²SCAN+rVV10's error is 32%, which would miss. The 31 on bare oxides and graphite were 18% off, which passes (rev-vdW-DF2 was 29% off, and misses). The 20 prefactors of desorption were 1.5 decades off, mostly too high, which only just passes, but is no better than guessing one value for all. The 16 free-energy barriers to a first reaction on metals were 26% off, mostly too low, which misses (rev-vdW-DF2 was 26% off, mostly too low, and misses). The 14 free-energy barriers to a layer's decomposition on metals were 51% off, mostly too high, which misses, and is no better than guessing one value for all (rev-vdW-DF2 was 50% off, and misses). The worst was four times too high, in a perfect layer that left its fragments no free site, and 3 more layers gave no value. The 10 chances that a precursor reacts at a collision were 4.2 decades off, too high in 8, which misses, and is no better than guessing one value for all (rev-vdW-DF2 was 4.0 decades off, too high in 8, and misses). About half of those references are our estimates from the dose that saturates a face, whereas the calculation is for its best site. The 12 chances that H₂ or CH₄ reacts at a collision with a metal were 1.6 decades off, too high in 12, which passes (rev-vdW-DF2 was 1.0 decades off, too high in 10, and passes). The 43 full layers' densities were 27% off, which misses. On metals the outcome was right for 42 of 43 molecules that react on heating, and 18 of 27 that leave whole, which misses. Another 5 of its slowest cases hadn't ended. No rate was checked for a precursor of Mo, Ru or Hf, on a native oxide, or for any precursor on a layer. The SiO₂ slab isn't in its lowest form. The values here count from the slab as it was prepared, unless they say otherwise.", "definitions": "Energies are electronic ones, in eV, with no zero-point term. A binding energy, a top and a reaction energy count from the surface and the molecule apart, and are negative where they lie lower. A reaction's top is its highest saddle, or what stands in for one, and its products may lie higher still. Its barrier is that top above the whole molecule's bound state, as it's given. No barrier was searched between that state and the gas or a path's start, so the desorption barrier is taken as the binding's size. A reaction's values are those of the site where its path was followed, and its product may lie lower at another. A table of the fastest reaction's rates takes each method's own fastest at each temperature. A star marks what is bound to the surface, and ·H a molecule or ligand that has taken up a hydrogen.", "rates": {"about": "Rates are by transition-state theory, from each named method's energies on r²SCAN+rVV10's structures, with a value for each temperature. The spread is the range of the methods' logarithms. rev-vdW-DF2 and optB88-vdW are close kin, so their agreement shows little. Gases are ideal, with their translation, rigid rotation, symmetry number and spin. Calculated vibrations are r²SCAN+rVV10's harmonic ones, of the whole molecule and of the surface's light atoms that it engages. A small imaginary one counts as real, and any under 50 cm⁻¹ is raised to that. Estimated vibrations come from a rule of ours, which turns a gas's rigid motions into soft vibrations and is fitted to calculated ones, so their prefactors are only typical ones. On 919 calculated states, most of them outside that fit, it misses the free energy's thermal part by 12% on average (about 13-fold in a rate at 280 °C), and by far more with bulky ligands, so it's shifted to match a like calculated state where there is one. Every site is taken to cover 0.2 nm², to match the calculated one, to ignore its neighbours and to trap each molecule that strikes it while it's empty. Desorption follows from that by detailed balance. “At once” marks a constant over kT/h, about 10¹³ s⁻¹, where this theory fails and no spread is given. A reaction's rate is how fast an unreacted site is converted for good, if that were its only reaction. A product can fall back until its by-product leaves, or until a further step uses it up, which is assumed to take a second. Only the time that a site spends unreacted is counted, so a rate can exceed that step's. A reaction with no barrier, whose product lies below the bound molecule, is taken straight from the gas, with no wait as that molecule, so its rate is an upper limit. An H atom that splits off an arriving molecule on a metal is assumed not to return. The rate includes the wait for a molecule, so it can't exceed the collisions, and methods that all reach that limit may still differ on the barrier. Tunnelling, other conformers and a weakly bound molecule's free gliding are left out, so the spread isn't the whole error. These are single steps on an ideal face, and not rates of growth.", "celsius": [150, 250, 350], "pressures_Pa": {"precursor": 10, "co-reactant": 100}}, "surfaces": {"Co(0001)": {"is": "bare Co(0001)", "work_function_eV": {"r²SCAN+rVV10": 5.11}}, "SiO₂": {"is": "amorphous SiO₂ with 4.1 OH per nm²", "note": "This is one patch of 1.5 nm² of one glass, whose sites differ from each other and from other patches'. It has strained small rings, and hollows about 5 Å deep.", "slab's_band_edges_from_the_vacuum_eV": {"r²SCAN+rVV10": {"highest_filled": -8.15, "lowest_empty": -1.93}, "HSE06-D3(BJ)": {"highest_filled": -9.09, "lowest_empty": -1.75}}}}, "precursor_on_the_clean_surfaces": {"Co(0001)": {"cell": "0.84 nm², 64 atoms before the gas, 3×3 k-points and 510 eV", "doubts": ["Some of these results are doubtful; see the notes after them."], "whole_molecule": {"held_by": "4 bonds between its Mo and the face's Co and 2 bonds between its N and the face's Co", "shortest_distances_Å": {"its Mo to the face's Co": 2.64, "its N to the face's Co": 2.0}, "its_most_stretched_bond": "Mo–N, by 15%", "bader_charge_of_the_bound_molecule_e": -0.13, "binding_energy_eV": {"r²SCAN+rVV10": -2.93, "rev-vdW-DF2": -2.51, "optB88-vdW": -2.7, "spread": "0.42 eV (14%)"}, "vibrations": "calculated", "desorption": {"log10_prefactor_per_second_at_250_C": 22.5, "log10_rate_constant_per_second": {"r²SCAN+rVV10": [-11.4, -4.9, -0.5], "rev-vdW-DF2": [-6.4, -0.9, 2.8], "optB88-vdW": [-8.7, -2.7, 1.3], "spread": [5.0, 4.0, 3.3]}}}, "fastest_reaction_by_r²SCAN+rVV10_at_250_C": {"equation": "Mo(NMe₂)₄ → C₈H₂₃MoN₄* + H*, by C–H scission", "doubts": ["Some of these results are doubtful; see the notes after them."], "sort": "scission of one of its C–H bonds", "lengths_at_its_top_Å": {"C–H, parting": 1.44}, "bader_charge_of_the_gas's_atoms_at_its_end_e": -0.68, "barrier_eV": {"r²SCAN+rVV10": 0.69, "rev-vdW-DF2": 0.63, "optB88-vdW": 0.71, "spread": "0.08 eV (12%)"}, "top_eV": {"r²SCAN+rVV10": -2.24, "rev-vdW-DF2": -1.89, "optB88-vdW": -1.99, "spread": "0.35 eV (16%)"}, "reaction_energy_eV": {"r²SCAN+rVV10": -3.29, "rev-vdW-DF2": -3.02, "optB88-vdW": -3.06, "spread": "0.27 eV (8%)"}, "vibrations": "calculated and estimated", "log10_prefactor_per_second_at_250_C": 13.6, "notes_on_the_results": {"doubts": ["On its path the molecule comes near its periodic image, so the values include that contact.", "Its reaction energy is that of a lower form of the product, to which no way was calculated."]}}, "log10_rate_of_the_fastest_reaction_per_site_per_second": {"r²SCAN+rVV10": [4.2, 4.1, 4.1], "rev-vdW-DF2": [4.2, 4.1, 4.1], "optB88-vdW": [4.2, 4.1, 4.1], "spread": [0.0, 0.0, 0.0]}, "other_reactions": [{"equation": "Mo(NMe₂)₄ → Mo(NMe₂)₃* + NMe₂*", "doubts": ["Some of these results are doubtful; see the notes after them."], "r²SCAN+rVV10": {"top_eV": -2.56, "reaction_energy_eV": -2.98}, "notes_on_the_results": {"doubts": ["At 250 °C its product mostly falls back.", "On its path the molecule comes near its periodic image, so the values include that contact."]}}], "notes_on_the_results": {"doubts": ["The bound molecule comes within 2.6 Å of its periodic image, so its energy includes that contact."]}}, "SiO₂": {"cell": "1.45 nm², 101 atoms before the gas, 1×1 k-points and 540 eV", "whole_molecule": {"held_by": "2 hydrogen bonds between its N and the face's H", "shortest_distances_Å": {"its N to the face's H": 1.6}, "bader_charge_of_the_bound_molecule_e": 0.19, "binding_energy_eV": {"r²SCAN+rVV10": -1.38, "rev-vdW-DF2": -1.27, "optB88-vdW": -1.58, "HSE06-D3(BJ)": -1.42, "ωB97M-V": -1.3, "spread": "0.31 eV (22%)"}, "vibrations": "calculated", "desorption": {"log10_prefactor_per_second_at_250_C": 19.6, "log10_rate_constant_per_second": {"r²SCAN+rVV10": [4.1, 7.1, 9.1], "rev-vdW-DF2": [5.4, 8.1, 10.0], "optB88-vdW": [1.8, 5.2, 7.5], "HSE06-D3(BJ)": [3.7, 6.7, 8.8], "ωB97M-V": [5.1, 7.9, 9.8], "spread": [3.6, 2.9, 2.5]}}}, "fastest_reaction_by_r²SCAN+rVV10_at_250_C": {"equation": "O–H* + Mo(NMe₂)₄ → O–Mo(NMe₂)₃* + HNMe₂", "doubts": ["Some of these results are doubtful; see the notes after them."], "sort": "exchange of its NMe₂ with the face's O–H", "reaction_energy_with_the_by_product_in_the_gas_eV": {"r²SCAN+rVV10": -1.19, "rev-vdW-DF2": -1.06, "optB88-vdW": -1.35, "HSE06-D3(BJ)": -1.28, "ωB97M-V": -1.29, "spread": "0.29 eV (24%)"}, "desorption_barrier_of_the_by_product_eV": {"r²SCAN+rVV10": 0.58, "rev-vdW-DF2": 0.45, "optB88-vdW": 0.6, "HSE06-D3(BJ)": 0.39, "ωB97M-V": 0.6, "spread": "0.21 eV (36%)"}, "vibrations": "calculated", "notes_on_the_results": {"doubts": ["No barrier was found on the path to its product, so its rate is an upper limit."]}}, "log10_rate_of_the_fastest_reaction_per_site_per_second": {"r²SCAN+rVV10": [4.2, 4.1, 4.1], "rev-vdW-DF2": [4.2, 4.1, 4.1], "optB88-vdW": [4.2, 4.1, 4.1], "HSE06-D3(BJ)": [4.2, 4.1, 4.1], "ωB97M-V": [4.2, 4.1, 4.1], "spread": [0.0, 0.0, 0.0]}}}, "co_reactant_on_the_clean_surface": {"Co(0001)": {"cell": "0.84 nm², 64 atoms before the gas, 3×3 k-points and 510 eV", "whole_molecule": {"held_by": "2 bonds between its H and the face's Co", "shortest_distances_Å": {"its H to the face's Co": 1.62}, "its_most_stretched_bond": "H–H, by 18%", "bader_charge_of_the_bound_molecule_e": -0.08, "binding_energy_eV": {"r²SCAN+rVV10": -0.34, "rev-vdW-DF2": -0.27, "optB88-vdW": -0.21, "spread": "0.13 eV (38%)"}, "vibrations": "calculated", "desorption": {"log10_prefactor_per_second_at_250_C": 14.1, "log10_rate_constant_per_second": {"r²SCAN+rVV10": [10.8, 11.4, 11.9], "rev-vdW-DF2": [11.6, 12.1, 12.4], "optB88-vdW": [12.4, 12.7, 12.9], "spread": [1.6, 1.3, 1.0]}}}, "fastest_reaction_by_r²SCAN+rVV10_at_250_C": {"equation": "H₂ → H* + H*", "doubts": ["Some of these results are doubtful; see the notes after them."], "sort": "scission of its H–H bond", "lengths_at_its_top_Å": {"H–H, parting": 1.14}, "bader_charge_of_the_gas's_atoms_at_its_end_e": -0.71, "barrier_eV": {"r²SCAN+rVV10": 0.06, "rev-vdW-DF2": 0.06, "optB88-vdW": 0.09, "spread": "0.03 eV"}, "top_eV": {"r²SCAN+rVV10": -0.27, "rev-vdW-DF2": -0.21, "optB88-vdW": -0.11, "spread": "0.16 eV (59%)"}, "reaction_energy_eV": {"r²SCAN+rVV10": -1.28, "rev-vdW-DF2": -0.98, "optB88-vdW": -0.89, "spread": "0.39 eV (30%)"}, "vibrations": "calculated", "notes_on_the_results": {"doubts": ["By r²SCAN+rVV10 at 250 °C its H could return within a second, so its rate holds only if that H is carried off."]}}, "log10_rate_of_the_fastest_reaction_per_site_per_second": {"r²SCAN+rVV10": [6.3, 6.2, 6.2], "rev-vdW-DF2": [6.2, 6.2, 6.1], "optB88-vdW": [6.1, 6.0, 5.9], "spread": [0.2, 0.2, 0.3]}}}, "co_reactant_on_what_the_precursor_leaves_at_250_C": {"SiO₂": {"the_fragment": "It's the product of O–H* + Mo(NMe₂)₄ → O–Mo(NMe₂)₃* + HNMe₂. The fragment is taken as given. By r²SCAN+rVV10 at 250 °C and 10 Pa it forms at 10^4.1 s⁻¹ for each site. An atom that is called the face's may be the fragment's.", "cell": "1.45 nm², 128 atoms before the gas, 1×1 k-points and 540 eV", "doubts": ["Some of these results are doubtful; see the notes after them."], "whole_molecule": {"held_by": "2 bonds between its H and the face's Mo", "shortest_distances_Å": {"its H to the face's Mo": 1.76}, "its_most_stretched_bond": "H–H, by 23%", "bader_charge_of_the_bound_molecule_e": -0.16, "binding_energy_eV": {"r²SCAN+rVV10": -0.18, "rev-vdW-DF2": -0.11, "optB88-vdW": -0.09, "HSE06-D3(BJ)": 0.1, "ωB97M-V": 0.13, "spread": "0.31 eV (172%)"}, "vibrations": "calculated", "desorption": {"log10_rate_constant_per_second": {"r²SCAN+rVV10": ["at once", "at once", "at once"], "rev-vdW-DF2": ["at once", "at once", "at once"], "optB88-vdW": ["at once", "at once", "at once"], "HSE06-D3(BJ)": ["at once", "at once", "at once"], "ωB97M-V": ["at once", "at once", "at once"]}}}, "fastest_reaction_by_r²SCAN+rVV10_at_250_C": {"equation": "Mo(NMe₂)₃* + H₂ → MoH(NMe₂)₂* + HNMe₂", "sort": "transfer of its hydrogen to the fragment's NMe₂", "lengths_at_its_top_Å": {"H–H, parting": 1.09, "H–N, forming": 1.28, "Mo–H, forming": 1.83}, "barrier_eV": {"r²SCAN+rVV10": 1.02, "rev-vdW-DF2": 1.05, "optB88-vdW": 1.08, "HSE06-D3(BJ)": 0.81, "ωB97M-V": 0.79, "spread": "0.29 eV (28%)"}, "top_eV": {"r²SCAN+rVV10": 0.84, "rev-vdW-DF2": 0.93, "optB88-vdW": 0.99, "HSE06-D3(BJ)": 0.91, "ωB97M-V": 0.92, "spread": "0.15 eV (18%)"}, "reaction_energy_with_the_by_product_in_the_gas_eV": {"r²SCAN+rVV10": 0.84, "rev-vdW-DF2": 0.89, "optB88-vdW": 0.98, "HSE06-D3(BJ)": 0.77, "ωB97M-V": 0.74, "spread": "0.24 eV (29%)"}, "desorption_barrier_of_the_by_product_eV": {"r²SCAN+rVV10": 0.76, "rev-vdW-DF2": 0.66, "optB88-vdW": 0.7, "HSE06-D3(BJ)": 0.56, "ωB97M-V": 0.8, "spread": "0.24 eV (32%)"}, "vibrations": "calculated", "log10_prefactor_per_second_at_250_C": 13.8}, "log10_rate_of_the_fastest_reaction_per_site_per_second": {"r²SCAN+rVV10": [-6.8, -4.7, -3.3], "rev-vdW-DF2": [-8.0, -5.7, -4.2], "optB88-vdW": [-8.6, -6.2, -4.6], "HSE06-D3(BJ)": [-7.6, -5.4, -3.9], "ωB97M-V": [-7.8, -5.6, -4.1], "spread": [1.8, 1.5, 1.3]}, "notes_on_the_results": {"doubts": ["The bound molecule has a bond far longer than in the gas (H–H, by 23%), so it's only loosely called whole.", "D3's coefficients for Mo switch near these structures, by a step of about 0.09 eV for each such atom, so HSE06-D3(BJ)'s values are less sure."]}}}, "comparison": {"about": "These are calculated steps on ideal slabs, and no forecast of whether or where a film grows, even where the methods agree. A rule that we built on such steps called 22 of 50 published cases of selective deposition rightly (44%), where always saying “no selectivity” gets 25. What follows comes from the same states as the rates above. The precursor's uptake is how often an empty site gains it for at least a second. Where the bound molecule stays that long, every collision is assumed to count, less any that a calculated saddle before that state turns back. Otherwise it's the collisions times the chance of its likeliest reaction that leaves its central atom there. It has a range where a product can fall back or carry that atom off, or where the whole molecule, if it ignored its neighbours, would fill most sites but leaves within a second, as the further step that uses that state up takes a second or no time. Where r²SCAN+rVV10 has a by-product leave within that second, its calculated exit is the further step, and gives no range.", "log10_of_the_precursor's_uptake_on_Co(0001)_over_that_on_SiO₂": {"r²SCAN+rVV10": [0.0, 0.0, 0.0], "rev-vdW-DF2": [0.0, 0.0, 0.0], "optB88-vdW": [0.0, 0.0, 0.0], "spread": [0.0, 0.0, 0.0]}, "at_250_C": "By r²SCAN+rVV10, on Co(0001) the precursor binds by 2.9 eV and stays, and is assumed to be taken up at every collision, which is an upper limit, as any barrier on its way in is left out. On SiO₂ the precursor is taken up by reacting (O–H* + Mo(NMe₂)₄ → O–Mo(NMe₂)₃* + HNMe₂), at about 10^4 s⁻¹. On SiO₂ DFT didn't search for a barrier on the way to that path's start, so the rate may be too high. Its calculated uptake is within tenfold on the two by all 3 methods. It's over 1 s⁻¹ on both by all 3 methods."}, "run_times": {"about": "Measured hours of all the calculations that this pair draws on, most of which other records share. A card is a GPU.", "programs": ["dft", "dft", "PET-MAD-S 1.6.0", "PET-OMat-S 1.0.0", "simple-dftd3 1.7"], "r²SCAN+rVV10": {"core_hours": 998.12}, "rev-vdW-DF2": {"core_hours": 21.59}, "optB88-vdW": {"core_hours": 21.42}, "HSE06-D3(BJ)": {"core_hours": 20.15, "card_hours": 0.04}, "ωB97M-V": {"core_hours": 35.13, "card_hours": 0.09}, "searches, and other runs": {"core_hours": 178.46, "card_hours": 0.1}}}